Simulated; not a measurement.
{"formula": "Ru3P2", "space_group": "P-3m1", "property": "orbital make-up of the electronic states", "method": {"name": "r²SCAN, with Löwdin's projections of the states", "program": "our DFT code", "known_error": "In our tests on 61 crystals, our DFT code and VASP agreed within 0.05 eV on a centre and 1 point on a share nine times in ten, but another choice of orbitals often changes a share by 10 to 60% of itself, and typically moves a centre by 0.1 eV, or by 0.3 for an early metal's d and 0.7 for a metal's p."}, "notes": ["Our DFT code projects the states on free atoms' orbitals, made orthogonal by Löwdin's method, and our own script averages over energy, so counts and shares are approximate.", "A shell's centre is the mean energy of the middle 80% of its filled states, over all its element's atoms, and its marks are the means around their 10% and 90% points. Its count includes its share of the bonds, so a formally empty shell has one too.", "Energies are from the Fermi level, and states are counted down to −12 eV, or −17 for P 3p. A shell may have gaps between its marks, so its centre is a mean and needn't be a level. Weight in a distant band can pull a mark far out, and the centre too.", "Densities of states are of both spins, and are converged to about 5%, except beside narrow peaks and in dips. Those at the Fermi level are averaged over about 0.1 eV, so beside a steep edge they take in its tail.", "The rest of the states lies in shells that aren't named, such as most elements' outer s, or in no orbital, as between the atoms. Most metals' empty p shells aren't projected on, so their neighbours' counts and shares take in part of that weight."], "structure": {"cell": {"a": 3.791, "c": 5.528}, "sites": [["Ru", "1a", 0, 0, 0], ["Ru", "2d", "1/3", "2/3", 0.3375], ["P", "2d", "1/3", "2/3", 0.7674]], "relaxed_in": "r²SCAN", "starting_structure": "a calculated one from the Alexandria database"}, "values": {"filled_shells": {"Ru 4d": {"electrons_per_atom": 7.4, "centre_eV": -2.71, "lower_mark_eV": -6.0, "upper_mark_eV": -0.6}, "P 3p": {"electrons_per_atom": 3.2, "centre_eV": -5.34, "lower_mark_eV": -6.9, "upper_mark_eV": -2.8}}, "states_at_the_fermi_level_per_eV_per_atom": 0.44, "mean_states_per_eV_per_atom_in_ranges_from_the_fermi_level": {"−1.5 to 0 eV": 1.13, "−0.3 to 0 eV": 0.59, "0 to 0.3 eV": 0.4, "0 to 1.5 eV": 0.26}, "shares_at_the_fermi_level_percent": {"Ru 4d": 78, "P 3p": 10, "the rest": 12}, "states_at_the_fermi_level_per_eV_per_atom_of_its_element": {"Ru 4d": 0.58, "P 3p": 0.11}}, "ground_state": {"method": "r²SCAN", "program": "our DFT code", "energy_above_hull_meV_per_atom": 0, "magnetic_order": "none"}, "notes_on_the_results": {"notes": ["Within 1.5 eV of the Fermi level the density of states, per eV and atom and averaged over about 0.1 eV, is highest (1.42) at −1.25 eV. It stays above half of that from −1.98 to −0.23 eV, which reaches beyond those 1.5 eV. Within 1.5 eV of the Fermi level it is lowest (0.17) at +1.00 eV."]}, "run_times": {"this_property": ["Our DFT code, r²SCAN single point with density of states (5 atoms, 847 k-points, 4,800-point k-mesh for the density of states): 30 s on 4 vCPUs (AMD EPYC)."]}}